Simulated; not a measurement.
{"material": "Na₀.₅Ag₀.₅SbO₃/NaSbO₃ on CaTiO₃(001)", "family": "junctions of perovskite oxides", "design": {"substrate": "CaTiO3", "face": "001", "first": "Na0.5Ag0.5SbO3", "second": "NaSbO3"}, "junction": "Na₀.₅Ag₀.₅SbO₃/NaSbO₃ on CaTiO₃(001)", "structure": "perovskite", "substrate": "CaTiO₃", "face": "(001)", "method": {"program": "dft", "version": "0.2.0 for most permittivities and relaxations of superlattices", "settings": "PAW at 520 eV. Each layer is relaxed in r²SCAN as a strained bulk crystal. Its band edges are those of a dielectric-dependent hybrid, which is PBE0 with its share of exact exchange set once to the inverse of the layer's electronic permittivity in r²SCAN. r²SCAN adds the shifts from a finer k-mesh and from spin–orbit coupling. The potentials at the atoms of an r²SCAN superlattice line up the two layers, whose middles are held while the interfaces relax, and the barriers are the mean of its two interfaces'."}, "check_against_measurements": {"summary": "The barrier for holes was compared with five measured junctions (Schafranek et al., 2011; Treske et al., 2015; Baniecki et al., 2017; Kim et al., 2019; Hoffmann et al., 2026), which are too few for a verdict. Two of the five are photoemission values that their authors think 0.3 and 0.4 eV too small, and two more junctions were left out since laboratories disagree. Its mean error was 0.58 eV in a value, more than the measured values' mean size of 0.34 eV, and 0.43 eV in a change between two junctions, which beats predicting no change (0.73 eV) only through one of the five. Two barriers calculated as 1.1 eV were measured as 0.16 and 0.30 eV, and one calculated as −0.54 eV as 0.15 eV. HSE06, which hadn't been chosen beforehand, did better on the same five, with 0.37 eV in a value and 0.16 eV in a change. The barrier for electrons did worse than predicting no change, with a mean error of 1.2 eV on six junctions, whose values were derived from valence offsets and gaps, or from tunnelling fits that their authors call underestimates (Kim et al., 2017 and 2019; Cho et al., 2021). Alloys and the gaps are unchecked.", "properties": {"barrier for holes": {"bar": "missed, with too few cases, an error in a change of 0.43 eV, against a bar of 0.35 and 0.73 for predicting no change, and an error in a value of 0.58 eV, against a bar of 0.17", "least_change_taken_as_resolved": "0.75 eV"}}, "failed": {"barrier for electrons": "an error in a change of 0.83 eV, against a bar of 0.13 and 0.27 for predicting no change"}}, "warnings": "An alloy is one small ordered cell, the interfaces are undoped, and the atoms don't vibrate. Whether a layer could be grown, or would relax its strain, separate or take another structure, is untested. Each bulk layer keeps a centre of inversion, so a ferroelectric is calculated unpolarised. The superlattice's free planes can polarise. In five junctions with a titanate, barring their moves in the plane changed the r²SCAN line-up by up to 0.05 eV. Relaxed in the DFT code's r²SCAN, eleven alloys' lattice constants lay from 0.1% below to 0.8% above the interpolated ones, so an alloy's strains can be out by that much. Two B cations in equal amounts are in rock-salt order, whose gap may be far from a random alloy's. The layers share an AO plane at one interface and a BO₂ plane at the other, and the barriers are the mean of the two. Those planes leave no charge even where the cations' valences differ, so any electron gas is left out.", "definitions": "The barrier for electrons is the second layer's conduction edge less the first's, and that for holes is the first's valence edge less the second's. Of the four methods, the last is the result, and the only one that the check against measurements speaks of. The substrate only sets the lattice in the plane. Strain is positive under tension, against a lattice that in an alloy is interpolated linearly between calculated ones.", "barriers_from_the_first_layer_into_the_second_eV": {"r²SCAN": {"electrons": 0.509, "holes": 1.25}, "HSE06": {"electrons": 0.528, "holes": 1.203}, "dielectric-dependent hybrid": {"electrons": 0.636, "holes": 1.544}, "that hybrid with spin–orbit coupling": {"electrons": 0.636, "holes": 1.589}}, "calculated_alignment": "straddling (type I)", "layers": [{"material": "Na₀.₅Ag₀.₅SbO₃", "is_an_ordered_model_of_an_alloy": true, "strains_along_the_cell_vectors_in_the_plane_percent": [-1.33, -1.33], "principal_strains_in_the_plane_percent": [-1.33, -1.33], "strain_along_the_growth_percent": 0.99, "mean_bonds_A": {"Sb–O": 1.979}, "mean_B_O_B_angles_degrees": {"in the plane": 151.8, "across the plane": 155.5}, "electronic_permittivity_r2scan": 4.75, "share_of_exact_exchange": 0.21, "orbitals_of_the_edges_r2scan": {"valence": {"O 2s": 0.006, "O 2p": 0.394, "Ag 4d": 0.596}, "conduction": {"O 2s": 0.206, "O 2p": 0.37, "Sb 5s": 0.315, "Na 3s": 0.044, "Ag 5s": 0.053, "Ag 4d": 0.009}}, "gap_eV": {"r²SCAN": 0.436, "HSE06": 1.385, "dielectric-dependent hybrid": 1.748, "that hybrid with spin–orbit coupling": 1.708}, "structure_before_relaxing_A": {"symbols": ["O", "O", "O", "O", "O", "O", "O", "O", "O", "O", "O", "O", "Sb", "Sb", "Sb", "Sb", "Na", "Ag", "Na", "Ag"], "cell": [[5.401, 0.0, 0.0], [0.0, 5.401, 0.0], [0.0, 0.0, 7.803608]], "positions": [[1.215225, 1.485275, -0.1951], [3.915725, 1.215225, 0.1951], [1.485275, 4.185775, -0.1951], [4.185775, 3.915725, 0.1951], [0.270036, 0.0, 1.950902], [2.430464, 2.7005, 1.950902], [1.215225, 1.485275, 4.096904], [3.915725, 1.215225, 3.706704], [1.485275, 4.185775, 4.096904], [4.185775, 3.915725, 3.706704], [-0.270036, 0.0, 5.852706], [2.970536, 2.7005, 5.852706], [0.0, 0.0, 0.0], [2.7005, 2.7005, 0.0], [0.0, 0.0, 3.901804], [2.7005, 2.7005, 3.901804], [2.7005, 0.0, 1.950902], [0.0, 2.7005, 1.950902], [2.7005, 0.0, 5.852706], [0.0, 2.7005, 5.852706]]}, "structure_after_relaxing_A": {"symbols": ["O", "O", "O", "O", "O", "O", "O", "O", "O", "O", "O", "O", "Sb", "Sb", "Sb", "Sb", "Na", "Ag", "Na", "Ag"], "cell": [[5.401, 0.0, 0.0], [0.0, 5.401, 0.0], [0.0, 0.0, 7.817824]], "positions": [[1.129208, 1.567509, 7.44424], [3.762408, 1.06919, 0.249757], [1.638592, 4.33181, 7.568067], [4.271792, 3.833491, 0.373584], [0.421164, 0.144624, 1.954456], [2.299219, 2.739375, 1.954456], [1.129208, 1.567509, 4.282496], [3.762408, 1.06919, 3.659155], [1.638592, 4.33181, 4.158669], [4.271792, 3.833491, 3.535328], [4.979836, -0.144624, 5.863368], [3.101781, 2.661625, 5.863368], [0.0, 0.0, -0.0], [2.7005, 2.7005, -0.0], [0.0, 0.0, 3.908912], [2.7005, 2.7005, 3.908912], [2.731518, -0.170103, 1.954456], [-0.002114, 2.573099, 1.954456], [2.669482, 0.170103, 5.863368], [0.002114, 2.827901, 5.863368]]}}, {"material": "NaSbO₃", "is_an_ordered_model_of_an_alloy": false, "strains_along_the_cell_vectors_in_the_plane_percent": [-0.46, -0.46], "principal_strains_in_the_plane_percent": [-0.46, -0.46], "strain_along_the_growth_percent": 0.28, "mean_bonds_A": {"Sb–O": 1.978}, "mean_B_O_B_angles_degrees": {"in the plane": 150.5, "across the plane": 151.8}, "electronic_permittivity_r2scan": 3.86, "share_of_exact_exchange": 0.259, "orbitals_of_the_edges_r2scan": {"valence": {"O 2p": 0.999}, "conduction": {"O 2s": 0.189, "O 2p": 0.41, "Sb 5s": 0.334, "Na 3s": 0.064}}, "gap_eV": {"r²SCAN": 2.194, "HSE06": 3.116, "dielectric-dependent hybrid": 3.929, "that hybrid with spin–orbit coupling": 3.933}, "structure_before_relaxing_A": {"symbols": ["O", "O", "O", "O", "O", "O", "O", "O", "O", "O", "O", "O", "Sb", "Sb", "Sb", "Sb", "Na", "Na", "Na", "Na"], "cell": [[5.401, 0.0, 0.0], [0.0, 5.401, 0.0], [0.0, 0.0, 7.69429]], "positions": [[1.215225, 1.485275, -0.19237], [3.915725, 1.215225, 0.19237], [1.485275, 4.185775, -0.19237], [4.185775, 3.915725, 0.19237], [0.270032, 0.0, 1.923573], [2.430468, 2.7005, 1.923573], [1.215225, 1.485275, 4.039515], [3.915725, 1.215225, 3.654775], [1.485275, 4.185775, 4.039515], [4.185775, 3.915725, 3.654775], [-0.270032, 0.0, 5.770718], [2.970532, 2.7005, 5.770718], [0.0, 0.0, 0.0], [2.7005, 2.7005, 0.0], [0.0, 0.0, 3.847145], [2.7005, 2.7005, 3.847145], [2.7005, 0.0, 1.923573], [0.0, 2.7005, 1.923573], [2.7005, 0.0, 5.770718], [0.0, 2.7005, 5.770718]]}, "structure_after_relaxing_A": {"symbols": ["O", "O", "O", "O", "O", "O", "O", "O", "O", "O", "O", "O", "Sb", "Sb", "Sb", "Sb", "Na", "Na", "Na", "Na"], "cell": [[5.401, 0.0, 0.0], [0.0, 5.401, 0.0], [0.0, 0.0, 7.694291]], "positions": [[1.084803, 1.607183, 7.351984], [3.785303, 1.093317, 0.342307], [1.615697, 4.307683, 7.351984], [4.316197, 3.793817, 0.342307], [0.466949, 0.125395, 1.923573], [2.233551, 2.825895, 1.923573], [1.084803, 1.607183, 4.189453], [3.785303, 1.093317, 3.504838], [1.615697, 4.307683, 4.189453], [4.316197, 3.793817, 3.504838], [4.934051, -0.125395, 5.770719], [3.167449, 2.575105, 5.770719], [0.0, 0.0, -0.0], [2.7005, 2.7005, -0.0], [0.0, 0.0, 3.847146], [2.7005, 2.7005, 3.847146], [2.736525, -0.205873, 1.923573], [-0.036025, 2.494627, 1.923573], [2.664475, 0.205873, 5.770719], [0.036025, 2.906373, 5.770719]]}}], "superlattice": {"thicknesses_A": {"Na₀.₅Ag₀.₅SbO₃": 21.5, "NaSbO₃": 25.0}, "atoms_held": [1, 3, 6, 8, 11, 14, 17, 20, 23, 26, 29, 31, 34, 36, 39, 42, 45, 48, 51, 53, 56, 59, 63, 66, 70, 73, 76, 79, 82, 85, 89, 92, 95, 98, 102, 105, 108, 111, 115, 118], "structure_before_relaxing_A": {"symbols": ["O", "O", "O", "O", "O", "O", "O", "O", "O", "O", "O", "O", "O", "O", "O", "O", "O", "O", "O", "O", "O", "O", "O", "O", "O", "O", "O", "O", "O", "O", "O", "O", "O", "Sb", "Sb", "Sb", "Sb", "Sb", "Sb", "Sb", "Sb", "Sb", "Sb", "Sb", "Na", "Na", "Na", "Ag", "Ag", "Ag", "Na", "Na", "Ag", "Ag", "Ag", "O", "O", "O", "O", "O", "O", "O", "O", "O", "O", "O", "O", "O", "O", "O", "O", "O", "O", "O", "O", "O", "O", "O", "O", "O", "O", "O", "O", "O", "O", "O", "O", "O", "O", "O", "O", "O", "O", "O", "Sb", "Sb", "Sb", "Sb", "Sb", "Sb", "Sb", "Sb", "Sb", "Sb", "Sb", "Sb", "Sb", "Na", "Na", "Na", "Na", "Na", "Na", "Na", "Na", "Na", "Na", "Na", "Na", "Na"], "cell": [[5.401, 0.0, 0.0], [0.0, 5.401, 0.0], [0.0, 0.0, 46.505462]], "positions": [[1.129208, 1.567509, 46.131878], [1.129208, 1.567509, 7.44424], [1.129208, 1.567509, 15.262064], [3.762408, 1.06919, 8.067581], [3.762408, 1.06919, 15.885405], [1.638592, 4.33181, 46.255705], [1.638592, 4.33181, 7.568067], [1.638592, 4.33181, 15.385891], [4.271792, 3.833491, 8.191408], [4.271792, 3.833491, 16.009232], [0.421164, 0.144624, 1.954456], [0.421164, 0.144624, 9.77228], [0.421164, 0.144624, 17.590104], [2.299219, 2.739375, 1.954456], [2.299219, 2.739375, 9.77228], [2.299219, 2.739375, 17.590104], [1.129208, 1.567509, 4.282496], [1.129208, 1.567509, 12.10032], [1.129208, 1.567509, 19.918144], [3.762408, 1.06919, 3.659155], [3.762408, 1.06919, 11.476979], [3.762408, 1.06919, 19.294803], [1.638592, 4.33181, 4.158669], [1.638592, 4.33181, 11.976493], [1.638592, 4.33181, 19.794317], [4.271792, 3.833491, 3.535328], [4.271792, 3.833491, 11.353152], [4.271792, 3.833491, 19.170976], [4.979836, 5.256376, 5.863368], [4.979836, 5.256376, 13.681192], [3.101781, 2.661625, 5.863368], [3.101781, 2.661625, 13.681192], [3.101781, 2.661625, 21.499016], [0.0, -0.0, 0.0], [0.0, -0.0, 7.817824], [0.0, -0.0, 15.635648], [2.7005, 2.7005, 7.817824], [2.7005, 2.7005, 15.635648], [0.0, -0.0, 3.908912], [0.0, -0.0, 11.726736], [0.0, -0.0, 19.54456], [2.7005, 2.7005, 3.908912], [2.7005, 2.7005, 11.726736], [2.7005, 2.7005, 19.54456], [2.731518, 5.230897, 1.954456], [2.731518, 5.230897, 9.77228], [2.731518, 5.230897, 17.590104], [5.398886, 2.573099, 1.954456], [5.398886, 2.573099, 9.77228], [5.398886, 2.573099, 17.590104], [2.669482, 0.170103, 5.863368], [2.669482, 0.170103, 13.681192], [0.002114, 2.827901, 5.863368], [0.002114, 2.827901, 13.681192], [0.002114, 2.827901, 21.499016], [1.084803, 1.607183, 23.080282], [1.084803, 1.607183, 30.774572], [1.084803, 1.607183, 38.468864], [3.785303, 1.093317, 23.764896], [3.785303, 1.093317, 31.459186], [3.785303, 1.093317, 39.153477], [3.785303, 1.093317, 0.342307], [1.615697, 4.307683, 23.080282], [1.615697, 4.307683, 30.774572], [1.615697, 4.307683, 38.468864], [4.316197, 3.793817, 23.764896], [4.316197, 3.793817, 31.459186], [4.316197, 3.793817, 39.153477], [4.316197, 3.793817, 0.342307], [0.466949, 0.125395, 25.346162], [0.466949, 0.125395, 33.040452], [0.466949, 0.125395, 40.734744], [2.233551, 2.825895, 25.346162], [2.233551, 2.825895, 33.040452], [2.233551, 2.825895, 40.734744], [1.084803, 1.607183, 27.612042], [1.084803, 1.607183, 35.306332], [1.084803, 1.607183, 43.000624], [3.785303, 1.093317, 26.927427], [3.785303, 1.093317, 34.621718], [3.785303, 1.093317, 42.316009], [1.615697, 4.307683, 27.612042], [1.615697, 4.307683, 35.306332], [1.615697, 4.307683, 43.000624], [4.316197, 3.793817, 26.927427], [4.316197, 3.793817, 34.621718], [4.316197, 3.793817, 42.316009], [4.934051, 5.275605, 21.499017], [4.934051, 5.275605, 29.193308], [4.934051, 5.275605, 36.887598], [4.934051, 5.275605, 44.58189], [3.167449, 2.575105, 29.193308], [3.167449, 2.575105, 36.887598], [3.167449, 2.575105, 44.58189], [-0.0, -0.0, 23.422588], [-0.0, -0.0, 31.11688], [-0.0, -0.0, 38.81117], [2.7005, 2.7005, 23.422588], [2.7005, 2.7005, 31.11688], [2.7005, 2.7005, 38.81117], [2.7005, 2.7005, -0.0], [-0.0, -0.0, 27.269735], [-0.0, -0.0, 34.964026], [-0.0, -0.0, 42.658316], [2.7005, 2.7005, 27.269735], [2.7005, 2.7005, 34.964026], [2.7005, 2.7005, 42.658316], [2.736525, 5.195127, 25.346162], [2.736525, 5.195127, 33.040452], [2.736525, 5.195127, 40.734744], [5.364975, 2.494627, 25.346162], [5.364975, 2.494627, 33.040452], [5.364975, 2.494627, 40.734744], [2.664475, 0.205873, 21.499017], [2.664475, 0.205873, 29.193308], [2.664475, 0.205873, 36.887598], [2.664475, 0.205873, 44.58189], [0.036025, 2.906373, 29.193308], [0.036025, 2.906373, 36.887598], [0.036025, 2.906373, 44.58189]]}, "structure_after_relaxing_A": {"symbols": ["O", "O", "O", "O", "O", "O", "O", "O", "O", "O", "O", "O", "O", "O", "O", "O", "O", "O", "O", "O", "O", "O", "O", "O", "O", "O", "O", "O", "O", "O", "O", "O", "O", "Sb", "Sb", "Sb", "Sb", "Sb", "Sb", "Sb", "Sb", "Sb", "Sb", "Sb", "Na", "Na", "Na", "Ag", "Ag", "Ag", "Na", "Na", "Ag", "Ag", "Ag", "O", "O", "O", "O", "O", "O", "O", "O", "O", "O", "O", "O", "O", "O", "O", "O", "O", "O", "O", "O", "O", "O", "O", "O", "O", "O", "O", "O", "O", "O", "O", "O", "O", "O", "O", "O", "O", "O", "O", "Sb", "Sb", "Sb", "Sb", "Sb", "Sb", "Sb", "Sb", "Sb", "Sb", "Sb", "Sb", "Sb", "Na", "Na", "Na", "Na", "Na", "Na", "Na", "Na", "Na", "Na", "Na", "Na", "Na"], "cell": [[5.401, 0.0, 0.0], [0.0, 5.401, 0.0], [0.0, 0.0, 46.505462]], "positions": [[1.099918, 1.583548, 46.12389], [1.129208, 1.567509, 7.44424], [1.131016, 1.565679, 15.257921], [3.762408, 1.06919, 8.067581], [3.764458, 1.071209, 15.885581], [1.602279, 4.294485, 46.20233], [1.638592, 4.33181, 7.568067], [1.637343, 4.330297, 15.378072], [4.271792, 3.833491, 8.191408], [4.269438, 3.835918, 16.007019], [0.437958, 0.12653, 1.958213], [0.421164, 0.144624, 9.77228], [0.428816, 0.138808, 17.583158], [2.293629, 2.776563, 1.957812], [2.299219, 2.739375, 9.77228], [2.293027, 2.746248, 17.583391], [1.130116, 1.569324, 4.279515], [1.129208, 1.567509, 12.10032], [1.129303, 1.562591, 19.907928], [3.765707, 1.072865, 3.651875], [3.762408, 1.06919, 11.476979], [3.763834, 1.06966, 19.266662], [1.639223, 4.332547, 4.174823], [1.638592, 4.33181, 11.976493], [1.63423, 4.325681, 19.79523], [4.273877, 3.835632, 3.537833], [4.271792, 3.833491, 11.353152], [4.269206, 3.8332, 19.161697], [4.977414, 5.261147, 5.863864], [4.979836, 5.256376, 13.681192], [3.104217, 2.656199, 5.863671], [3.101781, 2.661625, 13.681192], [3.110889, 2.623417, 21.483143], [-0.005118, 0.008427, 0.011493], [0.0, 0.0, 7.817824], [0.000672, -0.000429, 15.63229], [2.7005, 2.7005, 7.817824], [2.700136, 2.700681, 15.632423], [0.002466, 0.001081, 3.910774], [0.0, 0.0, 11.726736], [-0.001812, -0.002163, 19.532934], [2.701004, 2.702628, 3.90968], [2.7005, 2.7005, 11.726736], [2.700393, 2.697922, 19.534184], [2.732326, 5.207652, 1.972719], [2.731518, 5.230897, 9.77228], [2.732302, 5.224586, 17.580235], [5.391211, 2.569604, 1.952557], [5.398886, 2.573099, 9.77228], [5.395495, 2.569202, 17.581845], [2.671029, 0.175059, 5.867205], [2.669482, 0.170103, 13.681192], [0.004042, 2.829595, 5.863329], [0.002114, 2.827901, 13.681192], [0.010412, 2.829149, 21.489056], [1.105268, 1.59675, 23.117309], [1.084803, 1.607183, 30.774572], [1.084994, 1.606677, 38.469126], [3.799354, 1.104886, 23.739523], [3.785303, 1.093317, 31.459186], [3.785336, 1.092364, 39.153695], [3.744064, 1.051424, 0.306808], [1.655216, 4.345834, 23.129854], [1.615697, 4.307683, 30.774572], [1.616024, 4.307161, 38.468843], [4.298635, 3.8167, 23.823359], [4.316197, 3.793817, 31.459186], [4.316959, 3.792692, 39.153028], [4.296364, 3.80059, 0.320744], [0.459512, 0.128821, 25.353128], [0.466949, 0.125395, 33.040452], [0.46576, 0.123438, 40.735653], [2.235004, 2.810409, 25.354709], [2.233551, 2.825895, 33.040452], [2.235467, 2.825084, 40.734895], [1.08519, 1.605081, 27.619212], [1.084803, 1.607183, 35.306332], [1.083593, 1.608411, 42.997122], [3.785081, 1.092154, 26.932096], [3.785303, 1.093317, 34.621718], [3.784707, 1.091085, 42.321566], [1.615687, 4.30642, 27.614907], [1.615697, 4.307683, 35.306332], [1.61693, 4.306948, 43.002414], [4.317193, 3.790292, 26.937624], [4.316197, 3.793817, 34.621718], [4.317077, 3.792125, 42.318858], [4.960059, 5.270653, 21.482102], [4.932336, 5.274778, 29.196292], [4.934051, 5.275605, 36.887598], [4.944377, 5.26986, 44.586221], [3.168965, 2.573759, 29.196888], [3.167449, 2.575105, 36.887598], [3.163221, 2.586999, 44.585013], [0.004194, -0.01107, 23.425929], [0.0, 0.0, 31.11688], [0.000238, -0.000692, 38.811394], [2.705942, 2.710325, 23.434598], [2.7005, 2.7005, 31.11688], [2.700995, 2.699917, 38.811045], [2.694521, 2.688656, 0.002947], [-0.001094, -0.001938, 27.275012], [0.0, 0.0, 34.964026], [0.001146, -0.000653, 42.660507], [2.700879, 2.699559, 27.27666], [2.7005, 2.7005, 34.964026], [2.700237, 2.698847, 42.658952], [2.734897, 5.208503, 25.343563], [2.736525, 5.195127, 33.040452], [2.737001, 5.19479, 40.736273], [5.367944, 2.486093, 25.364335], [5.364975, 2.494627, 33.040452], [5.366483, 2.49452, 40.735446], [2.667582, 0.192043, 21.468816], [2.663986, 0.205785, 29.195386], [2.664475, 0.205873, 36.887598], [2.666189, 0.188317, 44.596599], [0.035299, 2.906662, 29.19657], [0.036025, 2.906373, 36.887598], [0.03289, 2.910848, 44.573994]]}}, "run_times": ["r²SCAN relaxation of a strained layer in the DFT code, 4 runs (20 atoms): 17 to 59 s each on 16 vCPUs (AMD EPYC, Intel Xeon).", "r²SCAN bands and permittivity of a strained layer in the DFT code, 2 runs (20 atoms): 51 to 126 s each on 16 vCPUs (AMD EPYC, Intel Xeon).", "r²SCAN, HSE06, dielectric-dependent hybrid and spin–orbit levels of a strained layer in the DFT code, 2 runs (20 atoms): 77 to 139 s each on 16 vCPUs (AMD EPYC, Intel Xeon).", "r²SCAN relaxation of the superlattice (120 atoms): 264 s on 16 vCPUs (Intel Xeon)."]}